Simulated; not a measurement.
{"material": "amorphous Ta₅₁Nb₄₉ oxide", "family": "amorphous high-κ oxides", "design": {"base": "Ta", "second": "Nb", "second_percent": 49, "third": null, "third_percent": 0, "fourth": null, "fourth_percent": 0, "nitrogen": 0}, "nominal_atomic_percent": {"Nb": 14.0, "O": 71.43, "Ta": 14.57}, "method": "The learned potential PET-MAD-S 1.6 cooled 6 melts of about 98 atoms (starting temperature 4000 to 4400 K) at 89 to 98 K/ps, with its pressure corrected to DFT's, to 45% of their starting temperature, and then to 300 K in a few ps. r²SCAN+rVV10 then relaxed each glass's atoms and volume at 0 K. Springs kept the hot anions from pairing. So fast a quench leaves more disorder than a real glass has, and the composition may really crystallise or unmix. VASP then calculated the cells in r²SCAN+rVV10 at one k-point, without spin. A cell counts as relaxed if no force is over 0.15 eV/Å. A learned potential proposes how the ions follow a strain or a field, and directions in which it slides are pinned. That can leave one cell's modulus a fifth too high. The moduli are Voigt's averages, an upper bound. Neighbours are counted within 1.32 times the cation's usual distance to its three nearest anions, and their means are over the cations. The mean bond length averages each kind of bond's median. The formation energy is from the elements' crystals and molecules, whose runs had their own cutoff and k-meshes, with no correction. The electrons' responses are plain r²SCAN's. The spectrum is of independent electrons on a finer mesh, with the empty bands raised by HSE06's shift. Tauc's line is fitted where α is 30,000 to 200,000 per cm, and no gap is given where it ends well below the cells' lowest transitions. The index is at 633 nm, from ε∞ in a finite field, with that spectrum's dispersion.", "check_against_measurements": {"summary": "Against measurements on dense films and bulk glasses of oxides and oxynitrides, this method's mean error, and its root-mean-square error in a change, were: density 1% low and 5% (45 cases); Young's modulus 18% low and 21% (29 cases); index 1% high and 3% (34 cases); dielectric constant κ 3% low and 37% (76 cases); Tauc gap 13% low and 23% (31 cases, and 1 with no value). Over amorphous materials of all sorts, they were 1% high and 2% for 50 bond lengths, and 1% high and 13% for 53 coordination numbers. No formation energy or thermal conductivity was compared.", "properties": {"density": {"bar": "met", "least_change_taken_as_resolved": "12%"}, "Young's modulus": {"bar": "missed, with an error in a change of 21% (23% among films), against a bar of 11% and 64% for predicting no change", "least_change_taken_as_resolved": "26%"}, "refractive index": {"bar": "missed, with an error in a change of 4.1% among films, against a bar of 3.5% and 19% for predicting no change", "least_change_taken_as_resolved": "7%"}, "dielectric constant κ": {"bar": "missed, with an error in a change of 37% (45% among films), against a bar of 15% and 90% for predicting no change", "least_change_taken_as_resolved": "57%"}, "Tauc gap": {"bar": "missed, with an error in a change of 23%, against a bar of 9% and 39% for predicting no change", "least_change_taken_as_resolved": "26%"}, "mean bond length": {"bar": "missed, with an error in a change of 2.7% among films, against a bar of 2% and 22% for predicting no change", "least_change_taken_as_resolved": "4%"}, "mean coordination number": {"bar": "missed, with an error in a change of 13% (15% among films), against a bar of 10% and 69% for predicting no change", "least_change_taken_as_resolved": "17%"}}}, "density_g_per_cm3": {"mean": 5.704, "standard_error": 0.143, "cells": 6}, "youngs_modulus_gpa": {"mean": 80.371, "standard_error": 6.683, "cells": 6}, "refractive_index": {"mean": 2.141, "standard_error": 0.036, "cells": 4}, "static_dielectric_constant": {"mean": 21.874, "standard_error": 1.451, "cells": 4}, "tauc_gap_ev": {"mean": 4.303, "standard_error": 0.038, "cells": 4}, "mean_coordination": {"mean": 5.685, "standard_error": 0.069, "cells": 6}, "mean_bond_length_angstrom": {"mean": 1.959, "standard_error": 0.004, "cells": 6}, "formation_energy_ev_per_atom": {"mean": -2.925, "standard_error": 0.007, "cells": 6}, "reuss_lower_bound_on_youngs_modulus_gpa": 72.381, "neighbours": {"Nb": {"O": {"number": 5.707, "median_distance_angstrom": 1.96}}, "O": {"Nb": {"number": 1.114, "median_distance_angstrom": 1.96}, "Ta": {"number": 1.16, "median_distance_angstrom": 1.958}}, "Ta": {"O": {"number": 5.663, "median_distance_angstrom": 1.958}}}, "spectrum": {"note": "Near and below the gap it includes the defect states that so fast a quench leaves.", "photon_energy_ev": [3.3, 3.8, 4.3, 4.8, 5.3, 5.8, 6.3, 6.8, 7.3], "epsilon_2": [0.0, 0.0, 0.035, 0.888, 3.054, 4.871, 5.651, 5.608, 5.274]}, "notes_on_the_results": {"remarks": ["HSE06's highest filled and lowest empty levels at Γ, which may be a defect's, lie 4.21, 4.32, 4.25, 4.36 eV apart in the cells. It puts the six levels on each side of the gap 1.06 eV further apart, on average, than r²SCAN does.", "Tauc's line is fitted to the cells' mean r²SCAN spectrum of independent electrons, raised by that much, where α is 30,000 to 200,000 cm⁻¹. α first reaches 10,000 cm⁻¹ at 4.45 eV and 100,000 cm⁻¹ at 4.90 eV.", "The cells' own indices are 2.189, 2.186, 2.032, 2.154, and those cells' mean density is 5.848 g/cm³."]}, "run_times": ["melt and quench on the learned potential PET-MAD-S 1.6, 6 runs (98 atoms): 4,068 to 7,505 s each on 4 vCPUs (AMD EPYC, Intel Xeon).", "r²SCAN+rVV10 relaxation in VASP, 6 runs (98 atoms): 383 to 1,455 s each on 16 vCPUs (AMD EPYC, Intel Xeon).", "r²SCAN response to a field in VASP, 4 runs (98 atoms): 2,227 to 3,249 s each on 16 vCPUs (AMD EPYC, Intel Xeon).", "r²SCAN+rVV10 force constants in VASP, 4 runs (98 atoms): 567 to 1,220 s each on 16 vCPUs (AMD EPYC, Intel Xeon).", "r²SCAN+rVV10 elastic constants in VASP, 6 runs (98 atoms): 1,061 to 1,434 s each on 16 vCPUs (AMD EPYC, Intel Xeon).", "HSE06 levels in VASP, 4 runs (98 atoms): 211 to 529 s each on 16 vCPUs (AMD EPYC).", "r²SCAN optical spectrum in VASP, 4 runs (98 atoms): 539 to 862 s each on 16 vCPUs (AMD EPYC, Intel Xeon).", "r²SCAN response to a field in VASP (again, by damped steps, as the Born charges had missed their sum rule) (98 atoms): 4,603 s on 16 vCPUs (Intel Xeon)."]}